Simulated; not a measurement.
{"material": "Pt(001) on TiO₂(101) (anatase structure)", "family": "metal films on oxides and halides", "design": {"metal": "Pt(001)", "substrate": "anatase(101)"}, "interface": "Pt(001) on TiO₂(101) (anatase structure)", "metal_structure": "fcc", "model": "A clean film on a clean face, at 0 K. It is strained to a common cell with at least six of its atoms to a layer, and never to a smaller one or a multiple of that, even where the two lattices match, so it usually meets the face at many different sites. The work of adhesion is the work to part them, or twice the metal's surface energy if that is less. The contact angle follows from it by the Young–Dupré equation.", "method": "r²SCAN+rVV10 with PAW at 450 eV, in the DFT code. The learned potential PET-MAD searched for the face's reconstruction and the film's placing, and DFT relaxed the lowest that it found, with the ceramic's lower half held and the film's outer layers rigid. There is no dipole correction. Each material's crystal and surface energy, and an insulator's band edges, were calculated once beforehand, and aren't among this design's timed runs.", "check_against_measurements": {"summary": "The work of adhesion was compared with published wetting, mostly read at second hand (Harding 1970, Ogino 1973, Li 1992, Gladkikh 2015, and others). Nearly all is of liquid drops, whose works were divided by 0.78, the median ratio of the liquids' measured tensions to the calculated surface energies. On 46 pairs, changes were 0.73 J/m² off, against 0.84 for predicting none, but changes of substrate alone were no better than predicting none, and Fe, Co and Ni on silica came out about 1 J/m² too low. So the least change is supported only for a change of metal. A single contact angle, fitted to all pairs, does better, at 0.60. Pairs that reacted in the laboratory were left out, though some are allowed here, such as Ti on MgO. The angle was not scored, and the height and the barrier are unchecked. Three pairs that were found later, on Y₂O₃ and BaTiO₃, were missed by 0.4 to 0.6 J/m², and leave those figures nearly as they are. Only 16 of the listed crystals were compared, so the rest are unchecked, as are films of Sb, Bi and compounds.", "properties": {"work of adhesion": {"bar": "missed, with an error in a change of 0.73 J/m² where at most 0.45 was allowed, and 73% of signs right where 80% were needed", "least_change_taken_as_resolved": "0.8 J/m²"}}, "failed": {"a work of adhesion's change between two substrates": "an error in a change of 0.68 J/m², against a bar of 0.45 and 0.60 for predicting no change"}}, "warnings": ["A barrier below about 1 eV may be no barrier at all, since r²SCAN's Fermi level stops near its own conduction edge, which lies up to 0.8 eV below HSE06's.", "There is no Hubbard U, and no spin unless the metal is a magnet, so electrons that pass to the oxide's cations are poorly described."], "work_of_adhesion_J_per_m2": 0.97, "work_to_part_J_per_m2": 0.97, "work_to_part_before_sides_relax_J_per_m2": 1.47, "work_to_part_by_PET_MAD_J_per_m2": 0.43, "given_back_as_sides_relax_J_per_m2": {"film": 0.08, "ceramic": 0.42}, "contact_angle_degrees": 128, "metal_surface_energy_J_per_m2": 2.5, "ceramic_surface_energy_mean_of_both_faces_J_per_m2": 0.91, "first_layer_above_highest_ceramic_atom_angstrom": 1.87, "first_layer_to_nearest_ceramic_atom": {"Pt–O": {"least_angstrom": 2.05, "mean_angstrom": 2.53, "film_atoms": 10, "film_atoms_near_the_least": 5, "near_means_within_angstrom": 0.35}, "Pt–Ti": {"least_angstrom": 2.6, "mean_angstrom": 3.15, "film_atoms": 10, "film_atoms_near_the_least": 3, "near_means_within_angstrom": 0.35}}, "in_the_top_angstrom_of_a_cell_of_the_bare_face": "2 O and 1 Ti", "area_angstrom2": 77.4, "film_principal_strains": [0.023, -0.0182], "angle_as_laid_between_film_shortest_in_plane_bond_and_face_shortest_repeat_degrees": 21.2, "k_mesh": [5, 2, 1], "electron_barrier_with_HSE06_edges_eV": 0.59, "ceramic_HSE06_gap_on_its_mesh_eV": 3.67, "barrier_range_over_the_middle_atoms_eV": 0.21, "barrier_definition": "The bulk's HSE06 conduction edge, lined up on the electrostatic potential at the slab's middle atoms, less the slab's r²SCAN+rVV10 Fermi level. The range is the span of those atoms' line-ups. That span is between single sites of a thin, relaxed slab, and isn't the mean's error. In 173 test designs the innermost atoms alone moved the mean by at most about 0.25 eV.", "bulk_HSE06_and_r2SCAN_edges_seconds_on_16_CPUs": 140, "structure_relaxed_by_PET_MAD": {"cell_angstrom": [[-4.156, 3.543, 0.0], [-9.377, -10.629, 0.0], [0.0, 0.0, 28.156]], "elements": ["O", "O", "O", "O", "Ti", "Ti", "Ti", "Ti", "O", "O", "O", "O", "O", "O", "O", "O", "Ti", "Ti", "Ti", "Ti", "O", "O", "O", "O", "O", "O", "O", "O", "Ti", "Ti", "Ti", "Ti", "O", "O", "O", "O", "O", "O", "O", "O", "Ti", "Ti", "Ti", "Ti", "O", "O", "O", "O", "O", "O", "O", "O", "Ti", "Ti", "Ti", "Ti", "O", "O", "O", "O", "O", "O", "O", "O", "Ti", "Ti", "Ti", "Ti", "O", "O", "O", "O", "Pt", "Pt", "Pt", "Pt", "Pt", "Pt", "Pt", "Pt", "Pt", "Pt", "Pt", "Pt", "Pt", "Pt", "Pt", "Pt", "Pt", "Pt", "Pt", "Pt", "Pt", "Pt", "Pt", "Pt", "Pt", "Pt", "Pt", "Pt", "Pt", "Pt", "Pt", "Pt", "Pt", "Pt", "Pt", "Pt", "Pt", "Pt", "Pt", "Pt"], "positions_angstrom": [[-8.068, -5.076, 5.5], [-6.762, -1.533, 5.5], [-9.373, -8.618, 5.5], [-5.457, 2.01, 5.5], [-9.578, -4.518, 6.312], [-4.117, -4.518, 6.312], [-10.883, -8.061, 6.312], [-2.812, -0.976, 6.312], [-10.72, -6.11, 6.119], [-9.415, -2.567, 6.119], [-2.648, 0.976, 6.119], [-3.954, -2.567, 6.119], [-7.262, -7.383, 6.902], [-5.957, -3.84, 6.902], [-12.723, -7.383, 6.902], [-4.652, -0.298, 6.902], [-8.262, -9.027, 6.95], [-6.956, -5.484, 6.95], [-4.346, 1.602, 6.95], [-5.651, -1.941, 6.95], [-8.734, -4.829, 7.853], [-7.429, -1.286, 7.853], [-10.04, -8.372, 7.853], [-1.968, -1.286, 7.853], [-12.087, -5.606, 8.957], [-6.627, -5.606, 8.957], [-4.016, 1.48, 8.957], [-5.321, -2.063, 8.957], [-8.311, -4.986, 9.723], [-7.006, -1.443, 9.723], [-9.616, -8.528, 9.723], [-1.545, -1.443, 9.723], [-9.312, -6.629, 9.87], [-8.007, -3.086, 9.87], [-1.241, 0.457, 9.87], [-6.702, 0.457, 9.87], [-10.062, -4.338, 10.413], [-4.606, -4.343, 10.429], [-11.362, -7.877, 10.441], [-3.301, -0.802, 10.428], [-11.078, -5.976, 10.524], [-5.622, -5.971, 10.516], [-3.012, 1.104, 10.506], [-4.325, -2.435, 10.539], [-8.615, -8.912, 11.301], [-7.283, -5.356, 11.337], [-4.692, 1.739, 11.313], [-6.014, -1.822, 11.323], [-10.704, -6.026, 12.503], [-9.369, -2.61, 12.503], [-2.651, 0.951, 12.443], [-3.992, -2.602, 12.506], [-8.344, -8.98, 13.226], [-6.957, -5.533, 13.278], [-4.39, 1.611, 13.248], [-5.686, -1.903, 13.272], [-8.089, -7.059, 13.306], [-6.687, -3.613, 13.428], [-13.46, -7.112, 13.341], [-5.451, 0.002, 13.309], [-8.645, -4.893, 14.334], [-7.432, -1.294, 14.065], [-10.078, -8.36, 13.965], [-1.946, -1.288, 14.026], [-9.849, -6.446, 14.1], [-8.439, -2.911, 14.08], [-1.717, 0.627, 13.99], [-3.03, -2.885, 14.099], [-11.513, -5.773, 14.794], [-5.986, -6.091, 14.82], [-3.357, 1.165, 14.779], [-4.609, -2.066, 14.826], [-20.203, -13.856, 16.668], [-17.977, -11.916, 16.877], [-16.044, -9.882, 16.783], [-14.143, -7.773, 16.814], [-21.764, -16.254, 16.665], [-22.188, -11.989, 16.537], [-20.121, -10.198, 16.847], [-18.173, -8.132, 16.694], [-16.069, -5.875, 16.679], [-23.678, -14.346, 16.773], [-21.773, -14.273, 18.707], [-19.963, -12.151, 18.746], [-18.033, -10.012, 18.755], [-16.106, -7.918, 18.713], [-14.244, -5.781, 18.657], [-19.694, -16.013, 18.696], [-17.893, -13.948, 18.729], [-15.966, -11.806, 18.751], [-14.037, -9.774, 18.658], [-12.17, -7.561, 18.736], [-19.787, -14.127, 20.693], [-17.912, -12.001, 20.693], [-16.036, -9.875, 20.693], [-14.161, -7.75, 20.693], [-21.662, -16.253, 20.693], [-21.865, -12.355, 20.693], [-19.99, -10.23, 20.693], [-18.114, -8.104, 20.693], [-16.239, -5.978, 20.693], [-23.74, -14.481, 20.693], [-21.764, -14.304, 22.656], [-19.888, -12.178, 22.656], [-18.013, -10.052, 22.656], [-16.138, -7.927, 22.656], [-14.262, -5.801, 22.656], [-19.686, -16.075, 22.656], [-17.811, -13.95, 22.656], [-15.935, -11.824, 22.656], [-14.06, -9.698, 22.656], [-12.185, -7.572, 22.656]]}, "structure_relaxed_by_DFT": {"cell_angstrom": [[-4.156, 3.543, 0.0], [-9.377, -10.629, 0.0], [0.0, 0.0, 28.156]], "elements": ["O", "O", "O", "O", "Ti", "Ti", "Ti", "Ti", "O", "O", "O", "O", "O", "O", "O", "O", "Ti", "Ti", "Ti", "Ti", "O", "O", "O", "O", "O", "O", "O", "O", "Ti", "Ti", "Ti", "Ti", "O", "O", "O", "O", "O", "O", "O", "O", "Ti", "Ti", "Ti", "Ti", "O", "O", "O", "O", "O", "O", "O", "O", "Ti", "Ti", "Ti", "Ti", "O", "O", "O", "O", "O", "O", "O", "O", "Ti", "Ti", "Ti", "Ti", "O", "O", "O", "O", "Pt", "Pt", "Pt", "Pt", "Pt", "Pt", "Pt", "Pt", "Pt", "Pt", "Pt", "Pt", "Pt", "Pt", "Pt", "Pt", "Pt", "Pt", "Pt", "Pt", "Pt", "Pt", "Pt", "Pt", "Pt", "Pt", "Pt", "Pt", "Pt", "Pt", "Pt", "Pt", "Pt", "Pt", "Pt", "Pt", "Pt", "Pt", "Pt", "Pt"], "positions_angstrom": [[-8.068, -5.076, 5.5], [-6.762, -1.533, 5.5], [-9.373, -8.618, 5.5], [-5.457, 2.01, 5.5], [-9.578, -4.518, 6.312], [-4.117, -4.518, 6.312], [-10.883, -8.061, 6.312], [-2.812, -0.976, 6.312], [-10.72, -6.11, 6.119], [-9.415, -2.567, 6.119], [-2.648, 0.976, 6.119], [-3.954, -2.567, 6.119], [-7.262, -7.383, 6.902], [-5.957, -3.84, 6.902], [-12.723, -7.383, 6.902], [-4.652, -0.298, 6.902], [-8.262, -9.027, 6.95], [-6.956, -5.484, 6.95], [-4.346, 1.602, 6.95], [-5.651, -1.941, 6.95], [-8.734, -4.829, 7.853], [-7.429, -1.286, 7.853], [-10.04, -8.372, 7.853], [-1.968, -1.286, 7.853], [-12.087, -5.606, 8.957], [-6.627, -5.606, 8.957], [-4.016, 1.48, 8.957], [-5.321, -2.063, 8.957], [-8.311, -4.986, 9.723], [-7.006, -1.443, 9.723], [-9.616, -8.528, 9.723], [-1.545, -1.443, 9.723], [-9.312, -6.629, 9.87], [-8.007, -3.086, 9.87], [-1.241, 0.457, 9.87], [-6.702, 0.457, 9.87], [-10.062, -4.338, 10.406], [-4.612, -4.344, 10.422], [-11.366, -7.878, 10.43], [-3.304, -0.801, 10.413], [-11.07, -5.979, 10.55], [-5.621, -5.971, 10.528], [-3.005, 1.104, 10.516], [-4.314, -2.438, 10.565], [-8.622, -8.894, 11.299], [-7.294, -5.357, 11.34], [-4.701, 1.751, 11.303], [-6.03, -1.817, 11.31], [-10.719, -6.051, 12.484], [-9.379, -2.626, 12.478], [-2.665, 0.946, 12.424], [-4.005, -2.585, 12.485], [-8.346, -9.004, 13.213], [-6.965, -5.545, 13.286], [-4.404, 1.594, 13.223], [-5.687, -1.907, 13.241], [-8.081, -7.074, 13.33], [-6.667, -3.617, 13.426], [-13.448, -7.122, 13.36], [-5.475, 0.003, 13.29], [-8.638, -4.89, 14.28], [-7.46, -1.295, 14.034], [-10.099, -8.369, 13.928], [-1.951, -1.286, 13.988], [-9.832, -6.467, 14.111], [-8.424, -2.929, 14.027], [-1.722, 0.615, 13.979], [-3.019, -2.901, 14.138], [-11.471, -5.716, 14.766], [-5.936, -6.089, 14.822], [-3.375, 1.128, 14.746], [-4.635, -2.058, 14.793], [-19.962, -14.053, 16.69], [-17.892, -11.883, 16.788], [-16.013, -9.853, 16.683], [-14.204, -7.724, 16.765], [-21.76, -16.284, 16.626], [-21.982, -12.222, 16.591], [-20.11, -10.23, 16.774], [-18.169, -8.134, 16.653], [-16.111, -5.805, 16.632], [-23.679, -14.372, 16.702], [-21.787, -14.251, 18.639], [-19.943, -12.141, 18.652], [-18.03, -10.0, 18.672], [-16.146, -7.885, 18.642], [-14.262, -5.75, 18.621], [-19.723, -16.006, 18.635], [-17.879, -13.92, 18.665], [-15.94, -11.775, 18.674], [-14.04, -9.713, 18.596], [-12.187, -7.536, 18.668], [-19.803, -14.088, 20.577], [-17.928, -11.962, 20.577], [-16.052, -9.837, 20.577], [-14.177, -7.711, 20.577], [-21.678, -16.214, 20.577], [-21.881, -12.317, 20.577], [-20.005, -10.191, 20.577], [-18.13, -8.065, 20.577], [-16.255, -5.94, 20.577], [-23.756, -14.442, 20.577], [-21.78, -14.265, 22.54], [-19.904, -12.14, 22.54], [-18.029, -10.014, 22.54], [-16.154, -7.888, 22.54], [-14.278, -5.762, 22.54], [-19.702, -16.037, 22.54], [-17.826, -13.911, 22.54], [-15.951, -11.785, 22.54], [-14.076, -9.66, 22.54], [-12.2, -7.534, 22.54]]}, "run_times": ["search of a film's placings with PET-MAD (112 atoms): 122 s on 16 vCPUs (AMD EPYC).", "r²SCAN+rVV10 relaxation of a slab, 5 runs (40 to 112 atoms): 59 to 435 s each on 16 vCPUs (AMD EPYC, Intel Xeon).", "r²SCAN+rVV10 levels of a slab (112 atoms): 116 s on 16 vCPUs (AMD EPYC)."]}